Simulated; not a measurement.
{"formula": "ZrO2", "space_group": "P4_2/nmc", "property": "point defect", "of": {"defect": "interstitial Na"}, "method": {"name": "DD-RSH-CAM supercell at one k-point, with the atoms relaxed from where r²SCAN left them after a search in PBEsol, and corrected for its size, with r²SCAN's changes of energy in a larger supercell of 144 atoms", "program": "VASP 6.6.1, with our DFT code for the band gap and the permittivities, and pydefect 0.10.1 for the correction", "known_error": "This sort of defect wasn't checked systematically, but donors' levels deeper than 0.1 eV were 0.4 eV from measured ones on average, and anion vacancies' 0.2 eV; those tests had no larger supercell and no relaxation in the hybrid. This method failed a later check on impurities of many sorts, though it would have passed without the cases in Ge. It missed 6 of 24 measured levels, and we allowed at most a fifth. With each missed one put at a band edge, it was off by 19% of the gap on average, and a guess of mid-gap by 28%. That leaves out 82 more, which it hadn't settled or hadn't been run for. Of the 17 in hosts other than Ge it missed 3, and was off by 14%, against that guess's 25%."}, "notes": ["Charges from +1 to −1 were calculated, in a supercell of 60 atoms whose images lie 9.6 Å apart. There, at one mean-value k-point, away from Γ, VASP relaxed six defect structures with PBEsol, and then, with r²SCAN, the best at each charge that the defect held. A relaxation stops, often at its first step in the second functional, once it is predicted to gain under 4 meV more in the first or 8 meV in the second, and that gain is counted. One that runs out of steps may have up to 50 meV left. The size correction (after Kumagai and Oba) uses a static permittivity of 18 to 75 by axis.", "Only its likeliest places were calculated, so a lower one may have been missed. Only the nearest neighbours are listed, so longer bonds may be left out.", "The remaining notes are on the crystal's structure and ground state.", "The gap in r²SCAN is typically 20 to 30% too narrow, by our tests."], "structure": {"origin_choice": 2, "cell": {"a": 3.601, "c": 5.228}, "sites": [["Zr", "2a", 0.75, 0.25, 0.75], ["O", "4d", 0.25, 0.25, 0.0532]], "relaxed_in": "r²SCAN", "starting_structure": "a calculated one from the Materials Project"}, "values": {"host_band_gap_eV": 6.66, "stable_charges": [1, 0], "further_charges_may_be_stable": true, "transition_levels": [{"charges": "+1/0", "above_valence_band_eV": 6.07, "below_conduction_band_eV": 0.59}], "capture_of_a_carrier": {"charge_before": 0, "captures": "hole", "zero_phonon_line_eV": 6.07, "relaxation_energy_eV": 0.94, "mean_phonon_energy_meV": 72, "huang_rhys_factor": 13.0, "classical_barrier_to_nonradiative_capture_eV": 7.01, "emission_peak_if_radiative_eV": 5.13, "emission_width_at_300_K_eV": 0.65}}, "ground_state": {"method": "r²SCAN", "program": "our DFT code", "energy_above_hull_meV_per_atom": 27, "magnetic_order": "none"}, "notes_on_the_results": {"notes": ["VASP then relaxed the perfect cell and three of the defect's structures in DD-RSH-CAM, on the same lattice. The perfect cell's atoms moved by up to 0.02 Å, which gained 0.04 eV, and the defect's structures were given the same moves beforehand. The valence-band top is the perfect cell's highest level, moved by r²SCAN's step from its k-point to the true top. The gap of 6.66 eV is DD-RSH-CAM's by our DFT code on r²SCAN's structure, plus the 0.04 eV by which relaxing widened it at the cell's k-point. DD-RSH-CAM's share of exact exchange falls from 100% at short range to 20% at long range, which is the inverse of the crystal's electronic permittivity, and is half way between at 0.3 Å. Where a band edge is made of d levels whose shell isn't full, DD-RSH-CAM's gap can be far too wide: by 1 to 3 eV in the monoxides from MnO to NiO (Liu et al., 2020, J. Phys.: Condens. Matter 32, 015502). In our tests it is 0.7 eV too wide in TiO₂, whose shell is empty, and in LiCoO₂, whose cobalt has no moment, it is 6.5 eV where HSE06 gives 4.2.", "With r²SCAN, VASP also relaxed the states that are stable or nearly so in a larger supercell, of 144 atoms whose images lie 12.7 Å apart, and corrected them likewise. That changed their energies by +0.04 eV at +1 and +0.09 eV at 0. DD-RSH-CAM wasn't run in that cell, and its energies at those charges are given the same changes.", "As the Fermi level rises through the gap, the defect's charge goes from +1 to 0. (+1/0) lies 6.07 eV above the valence-band top and 0.59 eV below the conduction-band bottom. No negative state was found to be stable in the gap (but no starting structure put a second electron into the first one's distortion).", "Counting from the valence-band top, the study from r²SCAN's energies, in HSE06's gap of 5.7 eV, has (+1/0) at 5.24 eV. That puts (+1/0) 0.46 eV below HSE06's conduction-band bottom. That study's energy at a charge of 0 isn't plain r²SCAN's, whose self-interaction tends to spread a carrier. The trapped electron's energy is taken from its orbital, as calculated in the same structure without that carrier.", "At a charge of +1, it has 8 O at 2.17 to 2.38 Å. At a charge of 0, with one unpaired electron and 80% of the atoms' spin on one Zr, it has 8 O at 2.18 to 2.42 Å.", "The defect's own relaxation in DD-RSH-CAM gained 0.02 eV at +1 and 0.07 eV at 0. With self-interaction taken out, the study in r²SCAN traps an electron 0.46 eV from the conduction-band bottom, at a charge of 0. Methods can differ by half an eV or more on such a carrier, even on one structure.", "At a charge of 0 the defect can capture a hole from the valence-band top, which frees 6.07 eV. The atoms then move, by 1.7 amu^½ Å in mass-weighted distance, and give 0.94 eV to phonons, so the emission peaks at 5.13 eV. Of that relaxation, 0.36 eV is the correction for the cell's size, mostly for the ions' polarisation beyond it. The motion and its forces are only those within the cell. By the forces that set off that motion, the phonons' mean energy is 72 meV, and so the Huang–Rhys factor is 13. That makes the band 0.61 eV wide at half its height in the cold, and 0.65 eV at 300 K. The two states' parabolas cross 7.0 eV up, which is the classical barrier to capture without light. Any error in DD-RSH-CAM's gap passes into these energies. Stiff modes rule the phonons' mean energy, so the Huang–Rhys factor is a lower bound. This hybrid's light wasn't checked against measurement.", "The functionals r²SCAN, HSE06 and DD-RSH-CAM agree that this defect can turn positive (a donor level), and that it is stable at a charge of +1 and 0. A level counts here however deep it is, and needn't dope the crystal. Further charges may be stable in each. The one level that can be compared is (+1/0): r²SCAN and DD-RSH-CAM put it 92% and 91% of the way up their gaps, and differ by 1% of the gap. Levels that aren't settled in HSE06 are left out of this comparison, and the functionals may differ more on those. These results aren't independent: each hybrid starts from r²SCAN's structures and spins and tries no other charge, and r²SCAN takes HSE06's band edges.", "Across a series of dopants between the atoms in this crystal, r²SCAN, HSE06 and DD-RSH-CAM mostly agree on the trend of the levels that all three give as values. Among 11 dopants, 33 pairs of those levels have the same charges and lie at least 5% of the gap apart in some functional, and all three put 28 of these pairs in the same order. That leaves out any level that one of them doesn't settle, on which they may agree less. On whether a dopant can turn positive, negative, both or neither anywhere in the gap, they agree for 10 of the 11 whose stable charges all three give.", "The remaining notes are on the crystal's structure and ground state.", "The crystal lies 27 meV per atom above another structure of this formula, a measured one (COD 2300296) in space group P2_1/c."]}, "run_times": {"this_property": ["Our DFT code, r²SCAN DFPT permittivity and Born charges with their ground state (6 atoms, 150 k-points, further k-points of its own for the field's response): 7 s on 4 vCPUs (AMD EPYC).", "Our DFT code, RPA@r²SCAN dielectric matrix at one q-point with its ground state (6 atoms, 8 k-points, 609 empty bands, 150 eV screening cutoff): 5 s on 4 vCPUs (AMD EPYC).", "Our DFT code, DD-RSH-CAM single point (6 atoms, 72 k-points): 10 s on 16 vCPUs (AMD EPYC).", "Our DFT code, DD-RSH-CAM's screened stand-in single point with band energies (6 atoms, 72 k-points, bands at 4 k-points): 15 s on 16 vCPUs (AMD EPYC).", "Our DFT code, r²SCAN single point (6 atoms, 150 k-points): 6 s on 4 vCPUs (Intel Xeon).", "Our DFT code, HSE06 single point with band energies (6 atoms, 72 k-points, bands at 4 k-points): 11 s on 16 vCPUs (AMD EPYC).", "Our DFT code, r²SCAN single point with band energies (6 atoms, 256 k-points, bands at 4 k-points): 9 s on 4 vCPUs (Intel Xeon).", "Our DFT code, r²SCAN DFPT Γ-point phonons, permittivity and Born charges with their ground state (6 atoms, 150 k-points, further k-points of its own for the field's response): 19 s on 4 vCPUs (AMD EPYC).", "pydefect, finite-size charge corrections, 17 runs: 2 to 4 s each on 4 vCPUs, summing to 40 s.", "Its runs, timed or not, include those on the perfect crystal, and the semilocal search for the defect's structures."]}}